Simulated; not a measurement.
{"formula": "MnRhIrGa", "space_group": "F-43m", "property": "altermagnetism and spin splitting", "method": {"name": "r²SCAN", "program": "dft", "known_error": "Its classing of a given order agreed with a second analysis for all 137 antiferromagnets in our tests, so it is as sure as the calculated order and structure."}, "notes": ["In the calculated order, spins are opposed in half of the Mn–Mn pairs at 4.27 Å and in all at 6.04 Å. The real crystal's pattern can be another.", "The values leave out spin–orbit coupling.", "The remaining notes are on the crystal's structure and ground state.", "r²SCAN can give a metal moments that are too large, or that the real one lacks, and can choose the wrong order."], "caution": "The crystal's structure or ground state is in some doubt; see the notes after the results.", "structure": {"cell": {"a": 6.039}, "sites": [["Mn", "4a", 0, 0, 0], ["Rh", "4c", 0.25, 0.25, 0.25], ["Ir", "4d", 0.75, 0.75, 0.75], ["Ga", "4b", 0.5, 0.5, 0.5]], "relaxed_in": "r²SCAN", "starting_structure": "a calculated one from the Alexandria database"}, "values": {"is_altermagnet": false, "largest_spin_moment_within_a_sphere_μB": 3.82}, "ground_state": {"method": "r²SCAN", "program": "dft", "energy_above_hull_meV_per_atom": 17, "magnetic_order": "antiferromagnetic"}, "notes_on_the_results": {"notes": ["It isn't an altermagnet, since a translation takes one spin's atoms to the other's, which makes the two spins' bands the same at every k-point. None of the orders that were searched is one.", "The remaining notes are on the crystal's structure and ground state.", "In its magnetic order, a distortion strains the crystal by up to 0.2% and shifts atoms by up to 0.01 Å, which is averaged out in the structure that is given."]}}